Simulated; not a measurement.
{"film": "NiAl", "face": "NiAl(100)", "precursor": "Ni(tmeda)Cl2", "co_reactants": ["AlH3(N(CH3)3)"], "abbreviations": {"tmeda": "tetramethylethylenediamine, C6H16N2"}, "about": "A calculated cycle of thermal atomic layer deposition (ALD), in growth on one face of the film itself, so it says nothing of nucleation on another material. Its values are calculated, and use a measurement only where they say so. The precursor and the process may never have been tried, and volatility wasn't calculated. * marks an adsorbed species, (g) a gas and (s) a solid. Formulas show which atoms are joined, and no multiple bonds.", "caveat": "In rev-vdW-DF2's tests of this slab with Cl, CO and an adatom, a finer k-mesh than the energies' moved an energy of adsorption by up to 0.02 eV (1.4%), a wider cell (where the site was the same) by 0.007 eV (0.4%), and more held layers by 0.03 eV (1.9%), where the percentages are of those energies' mean size.", "series": ["Thermal ALD on NiAl(100) with AlH3(N(CH3)3), in which the metal's precursor changes", "Thermal ALD on NiAl(100) from Ni(tmeda)Cl2, in which the co-reactant changes", "Thermal ALD from Ni(tmeda)Cl2 and AlH3(N(CH3)3), in which the film or its face changes"], "conditions": "Ni(tmeda)Cl2 at 10 Pa for 2 s, then AlH3(N(CH3)3) at 100 Pa for 10 s, each followed by 5 s in vacuum.", "method": {"slab": "The slab was cut from the crystal at rev-vdW-DF2's lattice (a = 2.881 Å), and is 8.6 Å thick, with its lowest 57% of atoms held and Al outermost. In rev-vdW-DF2 its surface energy is 26% above that of the lowest face that was tried, (110), at chemical potentials midway between those of the film's equilibria with its two neighbouring solids.", "dft": "Plane-wave PAW DFT in our DFT code. Each adsorbed fragment and each step was calculated alone on a slab about 11 to 14 Å wide. Learned potentials proposed poses and paths, and rev-vdW-DF2 gave the structures and the adsorbates' harmonic vibrations. r²SCAN+rVV10, optB88-vdW and RPBE are single points on those. optB88-vdW is close kin to rev-vdW-DF2, so their agreement shows little. RPBE has no dispersion, and can leave a molecule unbound on those structures, which acts as a false barrier to its landing, so its kinetics means little for bulky precursors.", "network": "The steps were listed by rule: the loss of each ligand, the scissions of small fragments, chosen transfers of H and of ligands, and the ways to volatile products. A step outside that list may be faster. A metal complex or silane that any of our cycles doses is taken only in the pose in which it lands, even where a step makes it on the face. Some have a form that is lower by 0.2 to about 2 eV, so such a step can be far too slow. A larger ligand breaks down only by the one or two routes that a rough search with the learned potential PET-MAD found easiest, and takes H in one order. That choice matters: for one Ru precursor, adding other cycles' carbon fragments cut the growth 7 to 600 times, and the precursor's own deposition thousands of times. The co-reactant by itself runs on all this cycle's steps, which depend on the precursor's ligands, so its own deposit, and whether growth counts as self-limited, can differ greatly between cycles on one face.", "rates": "Harmonic transition-state theory, on the adsorbates' own modes less a saddle's lowest, with those under 50 cm⁻¹ raised to that, and ideal gases with their full entropy. There's no tunnelling, and equivalent paths count once. Diffusion and a molecule's landing in its adsorbed state are assumed to have no barrier. An atom joins or leaves a solid, with no barrier, as a bare adatom. On a flat face a lone one usually lies well above the solid, so the last ligand may leave more easily at a real step or island. A metal atom can also do so with one of the face's O, as at a kink, and in a further run with one halogen. Either can give etching, which may or may not be real. Where DFT's layers of a compound film's own elements, or of Al or Zn, gather into islands, atoms also pass straight between those and the solids, which can speed etching as well as growth, though a step's values are a lone adatom's. Other atoms first have to leave theirs.", "simulation": "Our own mean-field rate equations, with 15 sites a nm² and nothing fitted to measurements, ran from the clean face for up to 100 cycles. Residues can go on building up for thousands, so even a growth that isn't marked as still changing may later fall, or stop. By-products never return, one with a metal, Si or B but no C or H leaves no faster than its vapour pressure in that functional allows (where it isn't also a reactant, and the calculated solids and 100 Pa of O2 can make it up; RPBE's is often many powers of ten above the others', and can give false etching), and the face keeps its structure. In a cycle, residues stay on top and block the face, and a solid that their chemical potentials favour is only noted. The precursor was also run by itself, on the steps that all its cycles on this face share, and once more with its metal's carbides, nitrides, oxides and phosphides free to grow and one atomic layer of the film within reach. Any carbon of its own can also become graphite, with no barrier, in a third such run, and in no other. In those three its own O, and its N except on a nitride, are crowded as its other fragments are. No other solid has a surface of its own, so the model can miss the growth of an oxide that ends a real window. The cycles ended sooner only where they repeated exactly, or were very slow to integrate. Any others are marked as still changing if their deposit varied by over 5% plus 0.005 atoms a nm² in the last 30, unless they swing. A swing's mean can depend on the time steps. The metal and each calculated compound of the film's two elements can grow, with no barrier to nucleation or to mixing, though a bare metal atom reaches a compound only through its pure solid, and one atomic layer of the earlier film can react in each cycle, or in the whole of a reactant's run by itself. Many windows rest on that depth. Bare foreign adatoms that are under 1e-20 a site name no solid, unless the face also holds islands of them, or bare carbon chains.", "crowding": "A fragment's binding weakens as in DFT's layers of it, or of one with the same two or more atoms other than H, and steeply beyond the densest, which a small cell can make too sharp for a large ligand. Any other, and NH3, is raised by the layer's spreading pressure times its van der Waals footprint, and if it's volatile by at most its binding. Any attraction in DFT's layers is left out, unless single atoms gather into islands. A gas with a calculated vapour pressure counts as volatile above 1e-4 Pa, a sharp switch that can itself start or stop the growth. Only this cycle's own layers lend their curves, so another cycle on this face may crowd the same fragment differently. A molecule that may lie on top of the layer takes almost no room, so one that evaporates slowly can pile up past a layer. A metal complex's saddle is raised as its reactants are, and any other by the mean of its two sides. There are no hydrogen bonds between unlike species, so NH3 and H2O are hindered too much. In 5678 of our rev-vdW-DF2 calculations of a fragment or a saddle in a layer of another, made after this rule was chosen, the mean rise was 0.52 eV, and 0.80 eV by this rule, whose mean error was 0.50 eV (77% of the rises' mean size). 40% of those layers were of O, CO, Cl or F, and 75% on pure metals. A full layer can jam, since a step's products need their whole size in it, which can give a false lack of growth. Growth can be very sensitive to those sizes: making one residue 7% smaller cut one cycle's a hundredfold, and giving fragments that differ only in H their own sizes, in place of one, moved some onsets by over 200 K, in several functionals alike. The model also assumes that H crowds only H, that bare metal atoms crowd only each other, that a co-reactant's own O, N, halogen, Si, B, Al or Zn species crowd only each other (but for O beside a halide or oxide precursor), and that all the rest crowd each other. In DFT's layers those groups do crowd each other. The assumption stands in for a real layer's defects and for reactions on top of it, so the groups' amounts can add up to more than a real face holds. One further run has a single group. Where a layer was calculated in two cells, and its lone fragment binds more strongly in the wider one than in the narrower, that gain is left out, as is any smaller repulsion. Once off its Al, the alane's amine is crowded with the precursor's residues, on its own layer's curve, but is raised by at most its binding."}, "checks_against_measurements": ["This model missed our pass mark against published processes (70% of each outcome right, and temperatures within 50 K, better than guessing their median and 75% in order). So did an earlier version, whose cases guided its changes. It ran at its own doses, on flat faces, and is fitted to no case, but wasn't built blind to any. Growth counted, self-limited or not, at any temperature that the paper tried, unless one foreign solid stayed favoured. The figures are rev-vdW-DF2's. Its new cases are too few for a pass. Of 6 processes that grew the metal, it grew it in 3, but all of those are just old cases with one more dose. In 6 that grew an oxide or a nitride, it grew no metal, but nothing else either. For 7 precursors, its temperatures of decomposition were a mean 219 K from the published ones (42% of the absolute temperature; +162 K with its sign), or 120 K (23%; +40 K) if their carbon can become graphite, against 85 K for guessing their median. Many of the published ones are only upper bounds, and one is disputed. On the old cases, which are no test of the changes, it grew the metal in 19 of the 24 that did (RPBE in 4, and rev-vdW-DF2 in 2 if every adsorbate crowds every other), and wrongly in 3 of the 11 that didn't. It was off by 78 K (16%; +58 K) in 18 lowest reported temperatures of growth, against 47 K for guessing, and by 267 K (50%; +255 K) in 8 of decomposition, or 126 K (24%; +37 K) with graphite, against 86 K. Temperatures outside 50 to 650 °C count as those ends, and without graphite 9 of the 15 precursors didn't decompose below 650 °C. Most of the processes that grew the metal burn the ligands of Ru, Rh or Ir, and none confirms the model's growth from a chloride, or of a silicide or an aluminide.", "The model also missed our pass mark on published processes for Co, Cu, Ni, Pt, W and four nitrides, with no silicide or aluminide among them. They were listed beforehand, but the model was then changed after runs on closely related cycles, and a few weren't calculated. In rev-vdW-DF2 it grew the metal in 13 of 15 that did (7 if every adsorbate crowds every other, and 4 in RPBE), though two of those were only a Cu precursor's own decomposition. The count stayed at 13 until more of nitrogen's steps were added, which made it 14, but that came after these results had been seen, so the gain is no test. It grew the metal in just 2 of 12 more that had been set aside as poorer tests. It grew a conducting nitride in 2 of 10 that did, and only from 450 °C. Of 28 that gave an oxide, another nitride or nothing, it wrongly grew the conductor in 11 (4 with that crowding), and nothing in 14. With O₂ or O₃ as the only co-reactant, all 12 processes of Co, Cu, Ni and W really gave oxides, but it gave the metal in 7. It was off by a mean 122 K (23% of the absolute temperature; +89 K with its sign) in 11 lowest reported temperatures of growth, most of all on the nitrides, against 79 K for guessing their median. In 11 temperatures of decomposition, many only bounds and none on Cu or Ni, it was off by 264 K (51%; +264 K), or 135 K (26%; +84 K) with graphite, against 66 K. Those figures count as 650 °C the 2 that didn't grow below that, and the 7 that didn't decompose (1 with graphite).", "Against the tabulated enthalpies of 26 whole reactions of 12 precursors (halides, carbonyls and RuO₄), for each molecule of precursor, the mean absolute error was 1.57 eV (47% of the mean size) in rev-vdW-DF2, 1.59 (47%) in r²SCAN+rVV10, 1.94 (57%) in optB88-vdW and 1.76 (52%) in RPBE. Every one was too far uphill in every method, so the methods' spread doesn't show this error. VASP repeated three of them in all but RPBE, and was a further 0.05 to 0.36 eV uphill (2% to 13% of the error). In rev-vdW-DF2, 93 differences between them of over 0.3 eV (5.1 on average) were 15% off, and 95% had the right sign. So rev-vdW-DF2 missed our pass mark (0.5 eV and 15%). For 3 that burn two precursors' ligands, the mean absolute error was 5.53 eV (8.9% of the mean size) in rev-vdW-DF2, 4.46 (7.1%) in r²SCAN+rVV10, 5.67 (9.1%) in optB88-vdW and 4.88 (7.8%) in RPBE. So rev-vdW-DF2 missed our pass mark (the same).", "Against 15 barriers of small molecules on Ru, Rh, Ir and NiAl, derived from measurements (three are those of functionals that match molecular beams, one of them RPBE), the mean absolute error was 0.41 eV (46% of the mean size) in rev-vdW-DF2, 0.50 (55%) in r²SCAN+rVV10, 0.35 (39%) in optB88-vdW and 0.16 (18%) in RPBE. On average rev-vdW-DF2 put the 7 from the gas 0.56 eV (77%) too low, the 5 splittings on the surface 0.29 eV (31%) too low and the 3 recombinations 0.28 eV (22%) too high. In rev-vdW-DF2, 29 differences between them of over 0.2 eV (0.87 on average) were 58% off, and 86% had the right sign. So rev-vdW-DF2 missed our pass mark (0.2 eV and 25%, with differences under 50% off and 85% right in sign). RPBE met it. Trends between faces are barely tested. No measured case had a halogen, a precursor or a large ligand, or was on Mo or a silicide.", "Against 9 binding energies of H, O and small molecules on Ru, Rh and Ir, derived from measurements, the mean absolute error was 0.33 eV (29% of the mean size) in rev-vdW-DF2, 0.49 (43%) in r²SCAN+rVV10, 0.33 (29%) in optB88-vdW and 0.29 (25%) in RPBE. In rev-vdW-DF2, all of them were too strong. RPBE's error is mostly that of NH₃ and two alkanes, which it binds too weakly or not at all. In rev-vdW-DF2, 7 differences between them of over 0.2 eV (0.61 on average) were 25% off, and 100% had the right sign. So rev-vdW-DF2 missed our pass mark (0.2 eV and 25%, with differences under 50% off and 85% right in sign). Trends between faces are barely tested. No measured case had a halogen, a precursor or a large ligand, or was on Mo or a compound."], "this_network": {"fragments": 91, "steps": {"with a saddle": 127, "with no saddle on their lowest proposed path": 3, "with an estimated top": 5, "dropped, since a fragment of theirs falls apart by itself": 3, "left out for want of a value": 1}, "layers": 17, "left_out": ["AlCl* + H* → Al* + HCl*"]}, "how_steps_are_given": "Each functional's list is the reaction energy and the barrier (electronic, in eV), and log10 of the rate constant per second at 200, 300 and 400 °C. All are for the bare face, and count from reactants that lie apart, so crowding changes them. A rate is the constant times each reactant's coverage, and a landing's is for one site at its dose's pressure. The bonds and the prefactor are rev-vdW-DF2's, and the prefactor goes with the electronic barrier at 300 °C. The lists of fastest steps rank only scissions, chosen transfers and desorption, and not additions or most other reverse steps, which may be faster.", "cycle": {"simulation": "rev-vdW-DF2's at 50 °C", "outcome": "growth, off the film's composition, with solid C favoured; the co-reactant by itself, from the clean face, goes on depositing its own metal", "its last cycle's balance for each Ni atom, to two figures, without traces but with side reactions, which an endless supply of gas can make huge": "Ni(tmeda)Cl2(g) + 46 AlH3(N(CH3)3)(g) → 0.015 Ni2Al3(s) + 0.96 NiAl3(s) + 42 Al(s) + 0.67 AlCl3(g) + 0.99 tmeda(g) + 46 N(CH3)3(g) + 69 H2(g)", "doubt": "For its gases to leave at 50 °C, the model's crowding has to weaken their binding: AlCl3's by at least 1.5 eV. On a real face they may stay, or react in another way.", "route": "One closed route along that cycle's net flows, for one unit of NiAl3. Others run beside it, so its net reaction needn't be the balance.", "net": {"reaction": "Ni(tmeda)Cl2(g) + 11/3 AlH3(N(CH3)3)(g) → NiAl3(s) + 2/3 AlCl3(g) + tmeda(g) + 11/3 N(CH3)3(g) + 11/2 H2(g)", "electronic energy, and free energy at 200, 300 and 400 °C with each gas at 1 bar, in eV": {"rev-vdW-DF2": [-2.95, -7.0, -7.77, -8.55], "r²SCAN+rVV10": [-2.18, -6.22, -6.99, -7.77], "optB88-vdW": [-2.25, -6.3, -7.07, -7.85], "RPBE": [-3.95, -7.99, -8.77, -9.54]}, "agreement": "The functionals agree on the sign at 300 °C, where they differ by up to 1.78 eV, or 23% of its mean size.", "by_other_methods": {"about": "Enthalpy at 298 K, partly from measurement. The gases and the solid's free atoms are in each method, in Gaussians, with rev-vdW-DF2's vibrations. The atoms condense by their elements' measured enthalpies of sublimation (CRC Handbook, 2000), and a compound forms from its elements in rev-vdW-DF2. It has no spin–orbit coupling, whose lowering of a heavy atom would put deposition further downhill. No rate or simulation uses it. Against the tabulated enthalpies of 12 reductions of gaseous halides and oxides by H₂, the mean absolute error was 0.46 eV (20% of the mean size) in ωB97M-V, 0.55 (23%) in ωB97M(2) and 0.35 (15%) in CCSD(T). So ωB97M-V missed our pass mark (0.5 eV and 15%). On the 26 reactions by which the slabs' methods were checked, the mean absolute error was 0.72 eV (21% of the mean size) in ωB97M-V, 0.85 (25%) in ωB97M(2) and 0.32 (9.4%) in CCSD(T). On the 3 that burn ligands, the mean absolute error was 1.68 eV (2.7% of the mean size) in ωB97M-V, 1.68 (2.7%) in ωB97M(2) and 0.32 (2.1%) in CCSD(T) (on the 1 that gave a value). No scored case had Rh or Ir. The double hybrid ωB97M(2) can break down on Ni and Co complexes: it gives 4.0 eV for Ni(CO)4 → Ni + 4 CO, over twice CCSD(T)'s 1.9. No scored case had Co.", "enthalpy_at_25_°C_eV": {"CCSD(T)": -1.85, "ωB97M-V": -1.96, "ωB97M(2)": -1.65}}}, "doses": [{"dose": "Ni(tmeda)Cl2", "sum": "Ni(tmeda)Cl2(g) + 2 AlH3* + 3 Al* → NiAl3(s) + 2 AlH3Cl* + tmeda(g)", "steps": [{"step": "Ni(tmeda)Cl2(g) → Ni(tmeda)Cl2*", "rev-vdW-DF2": [-5.21, 0.0, 3.7, 3.7, 3.6], "r²SCAN+rVV10": [-4.85, 0.0, 3.7, 3.7, 3.6], "optB88-vdW": [-5.31, 0.0, 3.7, 3.7, 3.6], "RPBE": [-3.3, 0.0, 3.7, 3.7, 3.6]}, {"step": "Ni(tmeda)Cl2* + AlH3* → Ni(tmeda)Cl* + AlH3Cl*", "rev-vdW-DF2": [-0.15, 0.54, 7.4, 8.5, 9.2], "r²SCAN+rVV10": [-0.13, 0.62, 6.6, 7.8, 8.6], "optB88-vdW": [-0.17, 0.52, 7.7, 8.7, 9.4], "RPBE": [-0.46, 0.53, 7.6, 8.6, 9.3], "bonds_at_the_saddle": "Ni–Cl 3.46 Å, Cl–Al 3.53 Å", "log10_prefactor": 13.2}, {"step": "Ni(tmeda)Cl* → Ni(tmeda)* + Cl*", "rev-vdW-DF2": [-0.1, 0.17, 10.8, 11.1, 11.3], "r²SCAN+rVV10": [-0.02, 0.23, 10.1, 10.5, 10.8], "optB88-vdW": [-0.11, 0.16, 10.9, 11.2, 11.4], "RPBE": [-0.14, 0.16, 10.9, 11.2, 11.4], "bonds_at_the_saddle": "Ni–Cl 3.17 Å", "log10_prefactor": 12.6}, {"step": "Ni(tmeda)* → Ni* + tmeda*", "rev-vdW-DF2": [0.25, 0.81, 5.4, 6.8, 7.9], "r²SCAN+rVV10": [0.38, 0.92, 4.2, 5.9, 7.0], "optB88-vdW": [0.23, 0.78, 5.8, 7.2, 8.1], "RPBE": [0.28, 0.65, 7.1, 8.2, 9.1], "bonds_at_the_saddle": "Ni–N 2.91 Å", "log10_prefactor": 14.0}, {"step": "tmeda* → tmeda(g)", "rev-vdW-DF2": [1.74, 1.74, 1.8, 4.9, 7.0], "r²SCAN+rVV10": [1.89, 1.89, 0.3, 3.6, 5.9], "optB88-vdW": [1.83, 1.83, 1.0, 4.1, 6.3], "RPBE": [0.17, 0.17, 13.0, 13.1, 13.1], "log10_prefactor": 20.2}, {"step": "AlH3* + Cl* → AlH3Cl*", "rev-vdW-DF2": [0.17, 0.46, 8.0, 8.9, 9.5], "r²SCAN+rVV10": [0.16, 0.54, 7.1, 8.2, 8.9], "optB88-vdW": [0.14, 0.43, 8.3, 9.1, 9.7], "RPBE": [-0.05, 0.42, 8.4, 9.2, 9.8], "bonds_at_the_saddle": "Al–Cl 3.17 Å", "log10_prefactor": 12.9}, {"step": "Ni* → Ni(s)", "reaction_energy_eV": {"rev-vdW-DF2": 0.21, "r²SCAN+rVV10": -0.05, "optB88-vdW": 0.28, "RPBE": 0.38}}, {"step": "1/3 Ni(s) + Al* → 1/3 NiAl3(s)", "times": "3", "reaction_energy_eV": {"rev-vdW-DF2": -0.03, "r²SCAN+rVV10": -0.04, "optB88-vdW": 0.03, "RPBE": -0.04}}]}, {"dose": "AlH3(N(CH3)3)", "sum": "11/3 AlH3(N(CH3)3)(g) + 2 AlH3Cl* → 2/3 AlCl3(g) + 2 AlH3* + 3 Al* + 11/3 N(CH3)3(g) + 11/2 H2(g)", "steps": [{"step": "AlH3(N(CH3)3)(g) → AlH3(N(CH3)3)*", "times": "11/3", "rev-vdW-DF2": [-2.79, 0.0, 4.9, 4.9, 4.9], "r²SCAN+rVV10": [-3.17, 0.0, 4.9, 4.9, 4.9], "optB88-vdW": [-2.75, 0.0, 4.9, 4.9, 4.9], "RPBE": [-1.94, 0.0, 4.9, 4.9, 4.9]}, {"step": "AlH3(N(CH3)3)* → AlH3* + N(CH3)3*", "times": "11/3", "rev-vdW-DF2": [0.12, 1.04, 3.9, 5.7, 7.0], "r²SCAN+rVV10": [0.23, 1.27, 1.5, 3.7, 5.3], "optB88-vdW": [0.12, 1.02, 4.1, 5.9, 7.1], "RPBE": [0.3, 0.79, 6.5, 7.9, 8.8], "bonds_at_the_saddle": "Al–N 3.63 Å", "log10_prefactor": 14.9}, {"step": "N(CH3)3* → N(CH3)3(g)", "times": "11/3", "rev-vdW-DF2": [1.19, 1.19, 5.3, 7.2, 8.6], "r²SCAN+rVV10": [1.28, 1.28, 4.3, 6.4, 7.9], "optB88-vdW": [1.25, 1.25, 4.6, 6.7, 8.2], "RPBE": [0.35, 0.35, 13.0, 13.1, 13.1], "log10_prefactor": 17.7}, {"step": "AlH3Cl* → AlH2Cl* + H*", "times": "11/3", "rev-vdW-DF2": [0.01, 0.29, 9.9, 10.5, 10.8], "r²SCAN+rVV10": [0.05, 0.41, 8.7, 9.4, 9.9], "optB88-vdW": [0.0, 0.26, 10.3, 10.7, 11.1], "RPBE": [-0.02, 0.46, 8.2, 9.0, 9.6], "bonds_at_the_saddle": "Al–H 2.73 Å", "log10_prefactor": 13.0}, {"step": "AlH2Cl* → AlHCl* + H*", "times": "11/3", "rev-vdW-DF2": [-0.15, 0.4, 9.4, 10.1, 10.6], "r²SCAN+rVV10": [-0.12, 0.49, 8.4, 9.3, 9.9], "optB88-vdW": [-0.17, 0.4, 9.4, 10.1, 10.6], "RPBE": [-0.21, 0.36, 9.9, 10.5, 10.9], "bonds_at_the_saddle": "Al–H 2.83 Å", "log10_prefactor": 13.6}, {"step": "AlHCl* → AlCl* + H*", "times": "2/3", "rev-vdW-DF2": [-0.3, 0.37, 9.6, 10.3, 10.7], "r²SCAN+rVV10": [-0.26, 0.46, 8.7, 9.5, 10.0], "optB88-vdW": [-0.34, 0.36, 9.7, 10.3, 10.7], "RPBE": [-0.36, 0.34, 9.9, 10.5, 10.9], "bonds_at_the_saddle": "Al–H 2.75 Å", "log10_prefactor": 13.5}, {"step": "AlHCl* → AlH* + Cl*", "times": "3", "rev-vdW-DF2": [-0.33, 0.23, 9.5, 9.9, 10.2], "r²SCAN+rVV10": [-0.3, 0.35, 8.2, 8.9, 9.3], "optB88-vdW": [-0.36, 0.24, 9.4, 9.9, 10.2], "RPBE": [-0.24, 0.51, 6.5, 7.5, 8.1], "bonds_at_the_saddle": "Al–Cl 3.05 Å", "log10_prefactor": 12.0}, {"step": "AlH3* + Cl* → AlH3Cl*", "times": "5/3", "values": "as above"}, {"step": "AlCl* + Cl* → AlCl2*", "times": "2/3", "rev-vdW-DF2": [0.57, 0.71, 5.4, 6.7, 7.6], "r²SCAN+rVV10": [0.63, 0.84, 4.0, 5.6, 6.7], "optB88-vdW": [0.57, 0.69, 5.6, 6.8, 7.8], "RPBE": [0.66, 0.78, 4.6, 6.0, 7.1], "bonds_at_the_saddle": "Al–Cl 3.02 Å", "log10_prefactor": 12.9}, {"step": "AlCl2* + Cl* → AlCl3*", "times": "2/3", "rev-vdW-DF2": [0.01, 0.28, 9.8, 10.3, 10.7], "r²SCAN+rVV10": [-0.01, 0.32, 9.3, 9.9, 10.3], "optB88-vdW": [-0.01, 0.25, 10.2, 10.6, 10.9], "RPBE": [0.06, 0.3, 9.6, 10.1, 10.5], "bonds_at_the_saddle": "Al–Cl 3.29 Å", "log10_prefactor": 12.8}, {"step": "AlCl3* → AlCl3(g)", "times": "2/3", "rev-vdW-DF2": [2.74, 2.74, -12.0, -7.1, -3.7], "r²SCAN+rVV10": [2.91, 2.91, -13.8, -8.6, -5.0], "optB88-vdW": [2.8, 2.8, -12.7, -7.7, -4.2], "RPBE": [1.88, 1.88, -2.9, 0.4, 2.7], "log10_prefactor": 17.0}, {"step": "AlH* → Al* + H*", "times": "3", "rev-vdW-DF2": [-0.28, 0.42, 8.7, 9.4, 10.0], "r²SCAN+rVV10": [-0.34, 0.47, 8.2, 9.1, 9.7], "optB88-vdW": [-0.27, 0.46, 8.3, 9.1, 9.7], "RPBE": [-0.15, 0.58, 7.0, 8.1, 8.8], "bonds_at_the_saddle": "Al–H 2.79 Å", "log10_prefactor": 13.2}, {"step": "2 H* → H2*", "times": "11/2", "rev-vdW-DF2": [1.0, 1.2, 0.7, 2.9, 4.5], "r²SCAN+rVV10": [1.13, 1.35, -0.9, 1.6, 3.4], "optB88-vdW": [1.07, 1.28, -0.2, 2.2, 3.9], "RPBE": [0.84, 1.16, 1.1, 3.3, 4.8], "bonds_at_the_saddle": "H–H 0.83 Å", "log10_prefactor": 13.5}, {"step": "H2* → H2(g)", "times": "11/2", "rev-vdW-DF2": [0.04, 0.04, 11.3, 11.2, 11.1], "r²SCAN+rVV10": [0.03, 0.03, 11.4, 11.3, 11.2], "optB88-vdW": [0.05, 0.05, 11.2, 11.1, 11.0], "RPBE": [0.0, 0.0, 11.7, 11.5, 11.4], "log10_prefactor": 11.5}]}]}, "competing_reactions": {"fastest_steps_of_each_reactant_and_ligand": {"Ni(tmeda)Cl2*": [{"step": "Ni(tmeda)Cl2* → Ni(tmeda)Cl* + Cl*", "rev-vdW-DF2": [-0.32, 0.1, 11.6, 11.7, 11.9], "r²SCAN+rVV10": [-0.29, 0.16, 10.9, 11.2, 11.4], "optB88-vdW": [-0.3, 0.09, 11.6, 11.8, 11.9], "RPBE": [-0.42, 0.08, 11.8, 11.9, 12.0], "bonds_at_the_saddle": "Ni–Cl 3.23 Å", "log10_prefactor": 12.6}, {"step": "Ni(tmeda)Cl2* → NiCl2* + tmeda*", "note": "Its lowest proposed path had no saddle. Any further barrier is the height of a pose on that path over the lowest one.", "rev-vdW-DF2": [0.0, 0.34, 10.1, 10.8, 11.3], "r²SCAN+rVV10": [0.08, 0.41, 9.4, 10.2, 10.8], "optB88-vdW": [0.05, 0.31, 10.5, 11.1, 11.5], "RPBE": [-0.03, 0.23, 11.3, 11.8, 12.2], "log10_prefactor": 13.8}, {"step": "Ni(tmeda)Cl2* + AlH2* → Ni(tmeda)Cl* + AlH2Cl*", "rev-vdW-DF2": [-0.13, 0.38, 8.0, 8.6, 9.1], "r²SCAN+rVV10": [-0.12, 0.45, 7.2, 8.0, 8.6], "optB88-vdW": [-0.11, 0.42, 7.6, 8.3, 8.8], "RPBE": [-0.32, 0.57, 5.9, 7.0, 7.7], "bonds_at_the_saddle": "Ni–Cl 3.41 Å, Cl–Al 3.66 Å", "log10_prefactor": 12.0}, {"step": "Ni(tmeda)Cl2* → Ni(tmeda)Cl2(g)", "rev-vdW-DF2": [5.21, 5.21, -37.2, -27.6, -21.0], "r²SCAN+rVV10": [4.85, 4.85, -33.4, -24.5, -18.3], "optB88-vdW": [5.31, 5.31, -38.3, -28.6, -21.8], "RPBE": [3.3, 3.3, -16.9, -10.9, -6.7], "log10_prefactor": 18.1}], "AlH3(N(CH3)3)*": [{"step": "AlH3(N(CH3)3)* → AlH2(N(CH3)3)* + H*", "rev-vdW-DF2": [0.07, 0.52, 8.4, 9.3, 9.9], "r²SCAN+rVV10": [0.14, 0.6, 7.5, 8.5, 9.3], "optB88-vdW": [0.06, 0.53, 8.3, 9.2, 9.8], "RPBE": [0.02, 0.51, 8.5, 9.4, 10.0], "bonds_at_the_saddle": "Al–H 2.87 Å", "log10_prefactor": 13.8}, {"step": "AlH3(N(CH3)3)* → AlH3* + N(CH3)3*", "values": "as above"}, {"step": "AlH3(N(CH3)3)* → AlH3(N(CH3)3)(g)", "rev-vdW-DF2": [2.79, 2.79, -11.0, -6.0, -2.5], "r²SCAN+rVV10": [3.17, 3.17, -15.0, -9.3, -5.3], "optB88-vdW": [2.75, 2.75, -10.6, -5.7, -2.2], "RPBE": [1.94, 1.94, -1.9, 1.5, 3.9], "log10_prefactor": 18.6}], "tmeda*": [{"step": "tmeda* → tmeda(g)", "values": "as above"}, {"step": "tmeda* → CH3N(CH2)CH2CH2N(CH3)CH3* + H*", "rev-vdW-DF2": [-0.66, 1.21, 2.1, 4.0, 5.4], "r²SCAN+rVV10": [-0.7, 1.26, 1.6, 3.5, 5.0], "optB88-vdW": [-0.74, 1.25, 1.7, 3.7, 5.0], "RPBE": [-0.55, 1.35, 0.7, 2.8, 4.4], "bonds_at_the_saddle": "C–H 1.50 Å", "log10_prefactor": 14.7}, {"step": "tmeda* → CH3N(CH3)CH2CHN(CH3)CH3* + H*", "rev-vdW-DF2": [-0.69, 1.23, 1.5, 3.5, 4.9], "r²SCAN+rVV10": [-0.77, 1.24, 1.3, 3.4, 4.8], "optB88-vdW": [-0.73, 1.3, 0.7, 2.8, 4.3], "RPBE": [-0.51, 1.4, -0.3, 2.0, 3.6], "bonds_at_the_saddle": "C–H 1.52 Å", "log10_prefactor": 14.3}], "N(CH3)3*": [{"step": "N(CH3)3* → N(CH3)3(g)", "values": "as above"}, {"step": "N(CH3)3* → CH3N(CH2)CH3* + H*", "rev-vdW-DF2": [-0.71, 1.11, 2.6, 4.4, 5.6], "r²SCAN+rVV10": [-0.79, 1.12, 2.5, 4.3, 5.5], "optB88-vdW": [-0.77, 1.17, 2.0, 3.8, 5.1], "RPBE": [-0.56, 1.29, 0.7, 2.8, 4.2], "bonds_at_the_saddle": "C–H 1.49 Å", "log10_prefactor": 14.1}]}, "the_precursor_alone": {"about": "One dose and purge of the precursor on the clean face at 400 °C, in rev-vdW-DF2's simulation.", "gases_given_off_less_taken_up_per_nm2": {"HCl(g)": 28, "Ni(tmeda)Cl2(g)": -23, "tmeda(g)": 15, "CH3N(CH3)CH2CHNCH3(g)": 7.4, "H2(g)": 3.1, "AlCl3(g)": 3.1, "CH3N(CH3)CH2CH2NCH2(g)": 0.76}, "left_on_each_nm2": {"Ni*": 12, "C*": 8.1, "AlCl3*": 3.0, "Cl*": 0.87}, "one_of_its_routes": "Ni(tmeda)Cl2(g) → Ni(s) + 1/2 tmeda(g) + 1/2 CH3N(CH3)CH2CHNCH3(g) + 2 HCl(g) + 1/2 C*", "steps": [{"step": "Ni(tmeda)Cl2(g) → Ni(tmeda)Cl2*", "values": "as above"}, {"step": "Ni(tmeda)Cl2* → Ni(CH3N(CH2)CH2CH2N(CH3)CH3)Cl2* + H*", "times": "1/2", "rev-vdW-DF2": [-0.83, 1.05, 3.6, 5.2, 6.3], "r²SCAN+rVV10": [-0.92, 1.05, 3.5, 5.1, 6.3], "optB88-vdW": [-0.9, 1.11, 2.9, 4.6, 5.9], "RPBE": [-0.69, 1.22, 1.7, 3.6, 5.0], "bonds_at_the_saddle": "C–H 1.48 Å", "log10_prefactor": 14.4}, {"step": "Ni(CH3N(CH2)CH2CH2N(CH3)CH3)Cl2* → NiCl2* + CH3N(CH2)CH2CH2N(CH3)CH3*", "times": "1/2", "rev-vdW-DF2": [0.18, 0.82, 6.8, 8.2, 9.2], "r²SCAN+rVV10": [0.29, 0.93, 5.6, 7.3, 8.4], "optB88-vdW": [0.2, 0.83, 6.7, 8.1, 9.2], "RPBE": [0.11, 0.51, 10.0, 10.9, 11.5], "bonds_at_the_saddle": "Ni–N 3.78 Å", "log10_prefactor": 15.4}, {"step": "Ni(tmeda)Cl2* → NiCl2* + tmeda*", "times": "1/2", "values": "as above"}, {"step": "CH3N(CH2)CH2CH2N(CH3)CH3* → CH3N(CH3)CH2CH2NCH3* + CH2*", "times": "1/2", "rev-vdW-DF2": [-1.1, 1.0, 4.3, 6.0, 7.2], "r²SCAN+rVV10": [-1.17, 0.94, 5.0, 6.6, 7.7], "optB88-vdW": [-1.16, 0.91, 5.2, 6.8, 7.9], "RPBE": [-1.16, 0.97, 4.7, 6.4, 7.5], "bonds_at_the_saddle": "C–N 2.42 Å", "log10_prefactor": 14.8}, {"step": "tmeda* → tmeda(g)", "times": "1/2", "values": "as above"}, {"step": "CH3N(CH3)CH2CH2NCH3* → CH3N(CH3)CH2CHNCH3* + H*", "times": "1/2", "rev-vdW-DF2": [-0.66, 0.88, 5.7, 7.0, 8.0], "r²SCAN+rVV10": [-0.72, 0.95, 4.9, 6.4, 7.4], "optB88-vdW": [-0.74, 0.86, 5.8, 7.2, 8.1], "RPBE": [-0.53, 0.89, 5.5, 6.9, 7.9], "bonds_at_the_saddle": "C–H 1.79 Å", "log10_prefactor": 14.8}, {"step": "CH3N(CH3)CH2CHNCH3* → CH3N(CH3)CH2CHNCH3(g)", "times": "1/2", "rev-vdW-DF2": [3.45, 3.45, -15.4, -9.2, -4.8], "r²SCAN+rVV10": [3.74, 3.74, -18.5, -11.7, -7.0], "optB88-vdW": [3.56, 3.56, -16.5, -10.1, -5.6], "RPBE": [1.77, 1.77, 2.5, 5.6, 7.7], "log10_prefactor": 21.2}, {"step": "NiCl2* → NiCl* + Cl*", "rev-vdW-DF2": [-0.15, 0.16, 10.9, 11.2, 11.5], "r²SCAN+rVV10": [-0.08, 0.22, 10.3, 10.8, 11.0], "optB88-vdW": [-0.17, 0.16, 11.0, 11.3, 11.5], "RPBE": [-0.2, 0.15, 11.1, 11.3, 11.5], "bonds_at_the_saddle": "Ni–Cl 2.92 Å", "log10_prefactor": 12.7}, {"step": "NiCl* → Ni* + Cl*", "rev-vdW-DF2": [-0.03, 0.32, 9.2, 9.8, 10.2], "r²SCAN+rVV10": [0.07, 0.41, 8.3, 9.0, 9.5], "optB88-vdW": [-0.06, 0.31, 9.3, 9.9, 10.3], "RPBE": [-0.04, 0.34, 9.0, 9.6, 10.1], "bonds_at_the_saddle": "Ni–Cl 2.93 Å", "log10_prefactor": 12.6}, {"step": "CH2* → CH* + H*", "times": "1/2", "rev-vdW-DF2": [0.05, 1.64, -2.3, 0.5, 2.5], "r²SCAN+rVV10": [0.01, 1.76, -3.5, -0.5, 1.6], "optB88-vdW": [0.02, 1.67, -2.6, 0.3, 2.3], "RPBE": [0.07, 1.71, -3.0, -0.1, 2.0], "bonds_at_the_saddle": "C–H 1.61 Å", "log10_prefactor": 15.0}, {"step": "CH* → C* + H*", "times": "1/2", "rev-vdW-DF2": [-0.13, 1.45, -1.0, 1.5, 3.3], "r²SCAN+rVV10": [-0.22, 1.47, -1.2, 1.3, 3.1], "optB88-vdW": [-0.16, 1.49, -1.5, 1.1, 2.9], "RPBE": [0.04, 1.63, -3.0, -0.1, 1.9], "bonds_at_the_saddle": "C–H 1.73 Å", "log10_prefactor": 14.2}, {"step": "Cl* + H* → HCl(g)", "times": "2", "note": "No minimum was found for HCl*, whose pieces stand for it.", "rev-vdW-DF2": [2.56, 2.56, -11.8, -7.1, -3.9], "r²SCAN+rVV10": [2.76, 2.76, -13.9, -8.9, -5.4], "optB88-vdW": [2.67, 2.67, -13.0, -8.1, -4.7], "RPBE": [2.1, 2.1, -6.9, -3.1, -0.4], "log10_prefactor": 15.4}, {"step": "Ni* → Ni(s)", "values": "as above"}]}, "by_thermodynamics": {"about": "Each reactant's most favourable overall reaction by itself or with the film, whatever its rate, among the calculated solids and this network's gases, by rev-vdW-DF2's free energy at 300 °C.", "Ni(tmeda)Cl2": {"reaction": "49/6 NiAl(s) + Ni(tmeda)Cl2(g) → 11/6 Ni5Al3(s) + 2/3 AlCl3(s) + 2 AlN(s) + 2 C(s) + 4 CH4(g)", "electronic energy, and free energy at 200, 300 and 400 °C with each gas at 1 bar, in eV": {"rev-vdW-DF2": [-8.1, -10.18, -10.52, -10.87], "r²SCAN+rVV10": [-7.66, -9.73, -10.08, -10.42], "optB88-vdW": [-8.83, -10.91, -11.26, -11.6], "RPBE": [-7.1, -9.17, -9.52, -9.86]}, "agreement": "The functionals agree on the sign at 300 °C, where they differ by up to 1.74 eV, or 17% of its mean size."}, "AlH3(N(CH3)3)": {"reaction": "AlH3(N(CH3)3)(g) → AlN(s) + 3 CH4(g)", "electronic energy, and free energy at 200, 300 and 400 °C with each gas at 1 bar, in eV": {"rev-vdW-DF2": [-4.87, -5.97, -6.21, -6.44], "r²SCAN+rVV10": [-5.29, -6.39, -6.63, -6.86], "optB88-vdW": [-4.94, -6.04, -6.27, -6.5], "RPBE": [-4.98, -6.09, -6.32, -6.55]}, "agreement": "The functionals agree on the sign at 300 °C, where they differ by up to 0.42 eV, or 7% of its mean size."}}, "decomposition_in_the_gas": {"method": "Single points in Gaussian bases in our DFT code, on PBE0-D3(BJ) structures, for the single steps that a search with the learned potential OrbMol-v2 found likeliest. Saddles have transition-state theory's rates, and bonds that break without one a ceiling, from rejoining at every collision. The rates are for 10 Pa of the vapour in 100 Pa of N2, and are forward ones alone, so less is lost where the products rejoin. Surfaces, chains and routes of several steps aren't counted, and can be far faster. Against 5 measured rates of silanes' and aluminium alkyls' eliminations at high pressure, the rates were off by a mean factor of 18.1 in ωB97M-V, 19.8 in PBE0-D3(BJ) and 86.0 in r²SCAN-D4. As free-energy barriers, in ωB97M-V, 8 differences between them of over 0.2 eV (0.68 on average) were 29% off, and 100% had the right sign. So ωB97M-V missed our pass mark (tenfold, with differences under 50% off and 85% right in sign). No transition metal's rate was checked, nor the slowing at low pressure. These rates aren't in the simulation.", "Ni(tmeda)Cl2": {"fastest_at_400_°C": "Ni(tmeda)Cl2 → NiCl2 + tmeda", "doubts": ["Some of these results are doubtful; see the notes after them."], "log10 of a ceiling on the calculated channels' forward rate per second at 200, 300 and 400 °C": {"ωB97M-V": [-6.5, -2.2, 0.9], "PBE0-D3(BJ)": [-5.7, -1.5, 1.4], "r²SCAN-D4": [-5.7, -1.4, 1.5], "ωB97M(2)": [-7.6, -3.0, 0.1], "CCSD(T)": [-9.4, -4.5, -1.1]}, "notes_on_the_results": {"doubts": ["ωB97M-V's energy of Ni(tmeda)Cl2 → NiCl2 + tmeda is 26 kJ/mol below CCSD(T)'s 269 (both electronic), so the main value is unsure."]}}, "AlH3(N(CH3)3)": {"fastest_at_400_°C": "AlH3(N(CH3)3) → AlH3 + N(CH3)3", "log10 of a ceiling on the calculated channels' forward rate per second at 200, 300 and 400 °C": {"ωB97M-V": [2.3, 4.2, 5.3], "PBE0-D3(BJ)": [2.3, 4.2, 5.3], "r²SCAN-D4": [2.0, 4.1, 5.2], "ωB97M(2)": [2.2, 4.2, 5.3], "CCSD(T)": [2.1, 4.1, 5.3]}}}}, "simulated_growth": {"about": "Simulated every 25 °C. Growth is the metal's atoms a nm² in the last cycle, and counts from 0.15. It's unlimited, as in chemical vapour deposition, if it's over 30 or if a dose of the precursor by itself still deposits over a quarter as much after 200 to 1,900 s of it, on the shared steps, which lack any traps or routes that this cycle's add. That deposit may then still be changing, by tenfold or more. What one reactant deposits otherwise is named at about that share, and etching is a net loss of the metal. Such rates assume an endless supply of gas. Self-limited growth needn't be saturated, since the cycle may clear the residues that stop a reactant by itself. A window is where growth is self-limited, the metal's share of the deposit is within 9 at.% of the film's, the precursor doesn't go on depositing with its residues, and no foreign solid is named. One is named only if it's favoured at the end of every dose (in unlimited growth, of the precursor's), among the elements and the incomplete set of compounds, nearly all binary, that were calculated. The face also has to hold over one atom a nm² of each of its foreign elements, even if only in whole ligands, so a solid may be favoured within a window too. Of several, the one that gains most for each of its atoms is named, though another may be more stable. All four functionals put every checked deposition from a halide, a carbonyl or RuO4 too far uphill, by about half of its enthalpy's mean size, so a lack of growth, or etching, may be false even where they agree.", "doubt": "Any metal from the precursor by itself grows at this compound face's rates, though it would soon cover the face, so such growth may be false. As the precursor lands, a ligand already lets go of much of its hold on the metal, so its binding includes that, and its first barriers aren't those of the whole molecule. Whether a search finds such a form is partly chance, and can make similar precursors' binding differ by over 2 eV. The precursor's carbon has no sink in the model's main runs, so any that stays shuts the face, and limits the growth by assumption. A lack of deposition by the precursor alone, or a window's upper end, is therefore no sign that it's stable. In the other limit, if its carbon can also become graphite with no barrier, which may be too easy, the precursor alone first goes on depositing at 350 °C in rev-vdW-DF2. Only bare C atoms and chains become graphite, so any other fragments can jam the face, and delay that by over 100 K. Each functional takes free Ni(tmeda)Cl2 at its own lowest spin, with 0 unpaired electrons in rev-vdW-DF2, but 2 in r²SCAN+rVV10 and 2 in RPBE. On the face they all began from rev-vdW-DF2's spin, so one that favours another may bind it too weakly, by up to several tenths of an eV. In rev-vdW-DF2 at 275 to 400 °C a dose converts or removes nearly all of the main solid in the one layer within reach, so with a deeper reach it might go on. Near or below the simulated amounts of C* and N*, DFT's layers rebuild the face or react, so their saturation is unsure, and a real face may go on reacting.", "rev-vdW-DF2": {"outcomes": {"50 °C": "growth, off the film's composition, with solid C favoured; the co-reactant by itself, from the clean face, goes on depositing its own metal", "75 to 125 °C": "the cycles deposit an excess of the co-reactant's metal, with solid C favoured; the co-reactant by itself, from the clean face, goes on depositing its own metal", "150 °C": "the cycles deposit an excess of the co-reactant's metal, off the film's composition, with solid C favoured; the co-reactant by itself, from the clean face, goes on depositing its own metal", "175 to 200 °C": "the cycles deposit an excess of the co-reactant's metal, off the film's composition, with solid AlN favoured; the co-reactant by itself, from the clean face, goes on depositing its own metal", "225 to 250 °C": "the cycles deposit an excess of the co-reactant's metal, off the film's composition, with solid AlN favoured", "275 to 325 °C": "the cycles deposit an excess of the co-reactant's metal, off the film's composition, with solid AlN favoured; a dose converts or removes nearly all of the main solid within reach, so the amounts may depend on that assumed depth", "350 to 375 °C": "the cycles deposit an excess of the co-reactant's metal, off the film's composition, with solid AlN favoured; a dose converts or removes nearly all of the main solid within reach, so the amounts may depend on that assumed depth; the co-reactant by itself, from the clean face, goes on depositing its own metal", "400 to 575 °C": "unlimited growth, off the film's composition, with solid C favoured; a dose converts or removes nearly all of the main solid within reach, so the amounts may depend on that assumed depth; the co-reactant by itself, from the clean face, goes on depositing its own metal", "600 to 625 °C": "unlimited growth, off the film's composition, with solid C favoured; a dose converts or removes nearly all of the main solid within reach, so the amounts may depend on that assumed depth; the co-reactant by itself, from the clean face, goes on depositing its own metal; the precursor by itself deposits more if its residues can form Ni3C (which is unstable to its elements at 300 °C, and so stands for an impure film)", "650 °C": "unlimited growth, off the film's composition, with solid C favoured; a dose converts or removes nearly all of the main solid within reach, so the amounts may depend on that assumed depth; the co-reactant by itself, from the clean face, goes on depositing its own metal"}, "°C": [100, 150, 200, 250, 300, 350, 400], "Ni in a cycle": [1.9, 14, 21, 31], "Al in a cycle": [620, 20000, 300000, 1800000, 120000, 370000, 920000], "Ni from the precursor alone, with no sink for its carbon": [0, -0.018, 0.011, 0.011, 0, 0, 0], "Ni from the precursor alone, if its residues can form solids, and its carbon graphite, with no barrier": [0, -0.018, 0.011, 0.024, 0.074, 0.17, 8.1], "atoms from AlH3(N(CH3)3) alone, in one dose after a long exposure of the clean face": [640, 20000, 70000, 0, 0, 59000, 310000], "still_changing_in_the_last_cycle": "50, 125 to 150, 200 to 225 and 275 °C", "C left in broken ligands by its first dose": [7.3, 8.1, 7.2, 5.2, 2.5, 2.1, 8.2]}, "r²SCAN+rVV10": {"°C": [100, 150, 200, 250, 300, 350, 400], "Ni in a cycle": [0.012, 14, 8.5, 11], "Al in a cycle": [1.3, 48, 1400, 14000, 150000, 40000, 84000], "Ni from the precursor alone, with no sink for its carbon": [-0.0068, 0.0095, 0.019, 0, 0.029, 0.019, 0], "Ni from the precursor alone, if its residues can form solids, and its carbon graphite, with no barrier": [-0.0068, 0.0095, 0.019, 0, 0.03, 0.098, 0.58], "atoms from AlH3(N(CH3)3) alone, in one dose after a long exposure of the clean face": [0.88, 48, 1300, 6300, 0.0051, 3100, 20000], "still_changing_in_the_last_cycle": "75, 125, 250 to 325 and 375 to 400 °C", "C left in broken ligands by its first dose": [9.8, 9.6, 8.1, 4.7, 2.6, 3.6], "at_75_°C_where_the_cycles_give_no_growth": {"left_on_each_nm2": {"H*": 6.8, "Al*": 5.6, "AlH3(N(CH3)3)*": 3.7, "Ni(CH3N(CH2)CH2CH2N(CH3)CH3)Cl2*": 1.5}, "most_limiting_step": "None was confirmed. Making CH3N(CH2)CH2CH2N(CH3)CH3* → CH3N(CH3)CH2CH2NCH3* + CH2* ten times faster both ways raises the growth a few cycles later from 0.011 to 0.02, the most of 17 tried that pile up no residue, but that gain fades. Over the last 20 of 200 more cycles the mean growth is 0.02 with that haste, and 0.015 without. No other step was followed so long."}}, "optB88-vdW": {"outcomes": {"50 °C": "growth, off the film's composition, with solid AlN favoured; the co-reactant by itself, from the clean face, goes on depositing its own metal", "75 °C": "the cycles deposit an excess of the co-reactant's metal, with solid Al4C3 favoured; the co-reactant by itself, from the clean face, goes on depositing its own metal", "100 to 150 °C": "the cycles deposit an excess of the co-reactant's metal, with solid C favoured; the co-reactant by itself, from the clean face, goes on depositing its own metal", "175 °C": "the cycles deposit an excess of the co-reactant's metal, off the film's composition, with solid C favoured; the co-reactant by itself, from the clean face, goes on depositing its own metal", "200 °C": "the cycles deposit an excess of the co-reactant's metal, off the film's composition, with solid AlN favoured; the co-reactant by itself, from the clean face, goes on depositing its own metal", "225 to 250 °C": "the cycles deposit an excess of the co-reactant's metal, off the film's composition, with solid AlN favoured; a dose converts or removes nearly all of the main solid within reach, so the amounts may depend on that assumed depth", "275 °C": "unlimited growth, off the film's composition, with solid C favoured; a dose converts or removes nearly all of the main solid within reach, so the amounts may depend on that assumed depth", "300 to 375 °C": "the cycles deposit an excess of the co-reactant's metal, off the film's composition, with solid AlN favoured; a dose converts or removes nearly all of the main solid within reach, so the amounts may depend on that assumed depth; the co-reactant by itself, from the clean face, goes on depositing its own metal", "400 to 650 °C": "unlimited growth, off the film's composition, with solid C favoured; a dose converts or removes nearly all of the main solid within reach, so the amounts may depend on that assumed depth; the co-reactant by itself, from the clean face, goes on depositing its own metal"}, "°C": [100, 150, 200, 250, 300, 350, 400], "Ni in a cycle": [0, 0, 4.4, 21, 26, 20, 31], "Al in a cycle": [1200, 21000, 210000, 1300000, 690000, 240000, 630000], "Ni from the precursor alone, with no sink for its carbon": [0, -0.019, 0.011, 0.021, 0, 0, 0], "Ni from the precursor alone, if its residues can form solids, and its carbon graphite, with no barrier": [0, -0.019, 0.011, 0.024, 0.072, 0.29, 2.1], "atoms from AlH3(N(CH3)3) alone, in one dose after a long exposure of the clean face": [1200, 29000, 230000, 0, 15000, 30000, 150000], "still_changing_in_the_last_cycle": "50 to 75, 175, 225 and 300 °C", "C left in broken ligands by its first dose": [7.5, 4.5, 4.2, 3.2, 0.94, 1.1, 2.8]}, "RPBE": {"outcomes": {"50 to 150 °C": "the cycles deposit an excess of the co-reactant's metal, off the film's composition; a dose converts or removes nearly all of the main solid within reach, so the amounts may depend on that assumed depth; the co-reactant by itself, from the clean face, goes on depositing its own metal", "175 to 575 °C": "unlimited growth, off the film's composition; a dose converts or removes nearly all of the main solid within reach, so the amounts may depend on that assumed depth; the co-reactant by itself, from the clean face, goes on depositing its own metal", "600 to 650 °C": "the cycles deposit an excess of the co-reactant's metal, off the film's composition; a dose converts or removes nearly all of the main solid within reach, so the amounts may depend on that assumed depth; the co-reactant by itself, from the clean face, goes on depositing its own metal"}, "°C": [100, 150, 200, 250, 300, 350, 400], "Ni in a cycle": [23, 28, 34, 38, 37, 34, 33], "Al in a cycle": [870, 8200, 70000, 370000, 1000000, 2200000, 3700000], "Ni from the precursor alone, with no sink for its carbon": [0, 0.0077, 0, 0, 0, 0.0055, 0], "Ni from the precursor alone, if its residues can form solids, and its carbon graphite, with no barrier": [0, 0.0077, 0, 0, 0, 0.0055, 0], "atoms from AlH3(N(CH3)3) alone, in one dose after a long exposure of the clean face": [830, 8100, 70000, 370000, 1000000, 2200000, 3700000], "C left in broken ligands by its first dose": [0, 0, 0, 0, 0, 0, 0]}, "rev-vdW-DF2, if every adsorbate crowds every other": {"50 to 75 °C": "no growth of NiAl; the co-reactant by itself, from the clean face, goes on depositing its own metal", "100 °C": "the cycles deposit an excess of the co-reactant's metal, with solid Al4C3 favoured; the co-reactant by itself, from the clean face, goes on depositing its own metal", "125 to 200 °C": "no growth of NiAl, with solid C favoured; the co-reactant by itself, from the clean face, goes on depositing its own metal", "225 to 275 °C": "the cycles deposit an excess of the co-reactant's metal, off the film's composition, with solid AlN favoured; a dose converts or removes nearly all of the main solid within reach, so the amounts may depend on that assumed depth; the co-reactant by itself, from the clean face, goes on depositing its own metal", "300 to 400 °C": "the cycles deposit an excess of the co-reactant's metal, off the film's composition; a dose converts or removes nearly all of the main solid within reach, so the amounts may depend on that assumed depth; the co-reactant by itself, from the clean face, goes on depositing its own metal", "425 to 525 °C": "unlimited growth, off the film's composition, with solid C favoured; a dose converts or removes nearly all of the main solid within reach, so the amounts may depend on that assumed depth; the co-reactant by itself, from the clean face, goes on depositing its own metal", "550 °C": "unlimited growth, off the film's composition, with solid C favoured; a dose converts or removes nearly all of the main solid within reach, so the amounts may depend on that assumed depth; the co-reactant by itself, from the clean face, goes on depositing its own metal; the precursor by itself deposits more if its residues can form Ni3C (which is unstable to its elements at 300 °C, and so stands for an impure film)", "575 to 650 °C": "unlimited growth, off the film's composition, with solid C favoured; a dose converts or removes nearly all of the main solid within reach, so the amounts may depend on that assumed depth; the co-reactant by itself, from the clean face, goes on depositing its own metal"}, "rev-vdW-DF2, if a metal atom can join or leave the film with one halogen, as at a kink": {"50 to 125 °C": "the cycles deposit an excess of the co-reactant's metal, with solid C favoured; the co-reactant by itself, from the clean face, goes on depositing its own metal", "150 °C": "the cycles deposit an excess of the co-reactant's metal, off the film's composition, with solid C favoured; the co-reactant by itself, from the clean face, goes on depositing its own metal", "175 to 200 °C": "the cycles deposit an excess of the co-reactant's metal, off the film's composition, with solid AlN favoured; the co-reactant by itself, from the clean face, goes on depositing its own metal", "225 to 250 °C": "the cycles deposit an excess of the co-reactant's metal, off the film's composition, with solid AlN favoured", "275 to 325 °C": "the cycles deposit an excess of the co-reactant's metal, off the film's composition, with solid AlN favoured; a dose converts or removes nearly all of the main solid within reach, so the amounts may depend on that assumed depth", "350 to 375 °C": "the cycles deposit an excess of the co-reactant's metal, off the film's composition, with solid AlN favoured; a dose converts or removes nearly all of the main solid within reach, so the amounts may depend on that assumed depth; the co-reactant by itself, from the clean face, goes on depositing its own metal", "400 to 575 °C": "unlimited growth, off the film's composition, with solid C favoured; a dose converts or removes nearly all of the main solid within reach, so the amounts may depend on that assumed depth; the co-reactant by itself, from the clean face, goes on depositing its own metal", "600 to 625 °C": "unlimited growth, off the film's composition, with solid C favoured; a dose converts or removes nearly all of the main solid within reach, so the amounts may depend on that assumed depth; the co-reactant by itself, from the clean face, goes on depositing its own metal; the precursor by itself deposits more if its residues can form Ni3C (which is unstable to its elements at 300 °C, and so stands for an impure film)", "650 °C": "unlimited growth, off the film's composition, with solid C favoured; a dose converts or removes nearly all of the main solid within reach, so the amounts may depend on that assumed depth; the co-reactant by itself, from the clean face, goes on depositing its own metal"}}, "one_simulated_cycle": {"about": "Cycle 100 of rev-vdW-DF2's simulation at 50 °C, on each nm². Only the largest amounts are given.", "doses": [{"dose": "Ni(tmeda)Cl2", "gases_given_off_less_taken_up": {"N(CH3)3(g)": 1.1, "H2(g)": 0.65, "Ni(tmeda)Cl2(g)": -0.19, "tmeda(g)": 0.18}, "left_after_its_purge": {"Al*": 12, "CH2*": 9.0, "H*": 6.2, "AlH*": 4.1, "AlH3Cl*": 1.3, "AlH3(N(CH3)3)*": 0.36}, "change_in_solids": {"Al(s)": -1.6, "NiAl3(s)": 0.17}}, {"dose": "AlH3(N(CH3)3)", "gases_given_off_less_taken_up": {"H2(g)": 13, "AlH3(N(CH3)3)(g)": -8.9, "N(CH3)3(g)": 7.7, "AlCl3(g)": 0.13, "tmeda(g)": 0.011}, "left_after_its_purge": {"Al*": 12, "CH2*": 9.0, "H*": 6.8, "AlH*": 2.2, "AlH3(N(CH3)3)*": 1.5, "AlH3Cl*": 0.9}, "change_in_solids": {"Al(s)": 9.7}}], "atoms_still_piling_up_in_each_cycle": {"H": 0.0072, "C": 0.0059}}, "simulated_window_up_to_400_°C": {"rev-vdW-DF2": "none", "r²SCAN+rVV10": "none", "optB88-vdW": "none", "RPBE": "none", "agreement": "No functional has one.", "rev-vdW-DF2, if every adsorbate crowds every other": "none", "rev-vdW-DF2, if the steps whose tops weren't found have no barrier": "none", "rev-vdW-DF2, if a metal atom can join or leave the film with one halogen, as at a kink": "none"}}